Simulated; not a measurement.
{"formula": "RuZn2Al", "space_group": "Immm", "property": "Mössbauer parameters", "of": {"nucleus": "99Ru"}, "method": {"name": "r²SCAN", "program": "dft", "known_error": "In our tests its isomer shifts missed 11 measured ones by 0.06 mm/s on average, of a range of 1.9."}, "notes": ["The parameters are for atoms at rest. Velocities are for the γ ray of 89.4 keV. The coupling is eQVzz, for the excited level's tabulated quadrupole moment Q of +231 mb (Stone, IAEA, INDC(NDS)-0833, 2021).", "The isomer shift is against Ru metal, from the density at the nucleus by a straight line that is fitted to the measured shifts of 11 sites. Four of those are complex ions, which we calculated in salts of our own choice. We haven't compared this nucleus's calculated couplings with measured ones."], "structure": {"cell": {"a": 3.19, "b": 3.951, "c": 8.571}, "sites": [["Ru", "2a", 0, 0, 0], ["Zn", "4j", 0.5, 0, 0.247], ["Al", "2c", 0.5, 0.5, 0]], "relaxed_in": "r²SCAN", "starting_structure": "a calculated one from the Alexandria database"}, "values": {"sites": {"Ru": {"isomer_shift_mm_per_s": -0.52, "quadrupole_coupling_mm_per_s": -0.54, "Vzz_1e21_V_per_m2": -7.03, "asymmetry": 0.01, "Vzz_axis": "along c"}}}, "ground_state": {"method": "r²SCAN", "program": "dft", "energy_above_hull_meV_per_atom": 56, "magnetic_order": "none"}, "notes_on_the_results": {"notes": ["By Löwdin's projections, Ru's d orbitals hold 7.88 electrons, and dxy + dx²−y² − (dxz + dyz)/2 − dz² is −0.16, with z along the axis of Vzz. These counts move charge from anions to cations, so they compare only between sites with like neighbours, and to about 0.03 electron. A positive imbalance makes Vzz more positive, but uneven p orbitals, which aren't counted, often outweigh it."]}, "run_times": {"this_property": ["r²SCAN single point with electric field gradients, 2 runs (4 atoms): 13 s (8,192 k-points) and 22 s (19,773 k-points) on 16 vCPUs (AMD EPYC).", "r²SCAN single point (4 atoms, 3,840 k-points): 26 s on 4 vCPUs (AMD EPYC).", "Together these used 11 vCPU-minutes."]}}